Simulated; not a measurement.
{"formula": "C12H8O4", "space_group": "C2/c", "property": "orbital make-up of the electronic states", "method": {"name": "r²SCAN+rVV10, with Löwdin's projections of the states", "program": "our DFT code", "known_error": "In our tests on 61 crystals, our DFT code and VASP agreed within 0.05 eV on a centre and 1 point on a share nine times in ten, but another choice of orbitals often changes a share by 10 to 60% of itself, and typically moves a centre by 0.1 eV, or by 0.3 for an early metal's d and 0.7 for a metal's p."}, "notes": ["Our DFT code projects the states on free atoms' orbitals, made orthogonal by Löwdin's method, and our own script averages over energy, so counts and shares are approximate.", "A shell's centre is the mean energy of the middle 80% of its filled states, over all its element's atoms, and its marks are the means around their 10% and 90% points. Its count includes its share of the bonds, so a formally empty shell has one too.", "Energies are from the valence-band top, and states are counted down to −12 eV. A shell may have gaps between its marks, so its centre is a mean and needn't be a level. Weight in a distant band can pull a mark far out, and the centre too.", "The shares of the highest filled and the lowest empty state are means over any states that are degenerate with them. Those within 0.3 eV can differ, since a flatter band nearby can outweigh that state.", "The rest of the states lies in shells that aren't named, such as most elements' outer s, or in no orbital, as between the atoms.", "The remaining notes are on the crystal's structure and ground state.", "In a crystal of molecules, the gap in r²SCAN+rVV10 was typically 35 to 45% narrower than by G₀W₀ in our tests."], "caution": "Some of these results are doubtful; see the notes after them.", "values": {"filled_shells": {"C 2p": {"electrons_per_atom": 2.6, "centre_eV": -5.28, "lower_mark_eV": -9.6, "upper_mark_eV": -1.5}, "H 1s": {"electrons_per_atom": 0.6, "centre_eV": -6.47, "lower_mark_eV": -10.5, "upper_mark_eV": -3.3}, "O 2p": {"electrons_per_atom": 4.6, "centre_eV": -4.72, "lower_mark_eV": -8.9, "upper_mark_eV": -1.9}}, "shares_within_0.3_eV_of_the_valence_band_top_percent": {"C 2p": 97, "O 2p": 3, "the rest": 1}, "shares_within_0.3_eV_of_the_conduction_band_bottom_percent": {"C 2p": 83, "O 2p": 13, "the rest": 4}, "shares_of_the_highest_filled_state_percent": {"C 2p": 97, "O 2p": 2, "the rest": 1}, "shares_of_the_lowest_empty_state_percent": {"C 2p": 76, "O 2p": 18, "H 1s": 1, "the rest": 5}}, "structure": {"cell": {"a": 4.95, "b": 18.853, "c": 9.367, "beta": 96.34}, "sites": [["C", "8f", 0.0979, 0.1096, 0.1995], ["C", "8f", 0.1024, 0.0197, 0.7021], ["C", "8f", 0.1036, 0.148, 0.7042], ["C", "8f", 0.1721, 0.1746, 0.1241], ["C", "8f", 0.1955, 0.046, 0.1545], ["C", "8f", 0.2027, 0.0851, 0.6569], ["H", "8f", 0.0628, 0.2869, 0.9887], ["H", "8f", 0.1405, 0.4147, 0.4153], ["H", "8f", 0.1861, 0.1978, 0.6711], ["H", "8f", 0.1584, 0.4538, 0.9235], ["O", "8f", 0.0148, 0.2247, 0.1001], ["O", "8f", 0.0873, 0.3284, 0.9231]], "relaxed_in": "r²SCAN+rVV10", "starting_structure": "a measured one from the Crystallography Open Database"}, "ground_state": {"method": "r²SCAN+rVV10", "program": "our DFT code", "energy_above_hull_meV_per_atom": 182, "magnetic_order": "none"}, "notes_on_the_results": {"notes": ["What a shell has below the lowest energy that is counted, as in the 2s bands of N, O and F, is left out, so its count can be short. That limit may run through a band here, so the marks and centres of H 1s may depend on it.", "The remaining notes are on the crystal's structure and ground state.", "Its volume ends 7% smaller than in the measured structure from which it began. The calculation leaves out thermal and zero-point expansion."]}, "run_times": {"this_property": ["Our DFT code, r²SCAN+rVV10 single point with density of states (48 atoms, 108 k-points, 864-point k-mesh for the density of states): 2.4 min on 16 vCPUs (Intel Xeon)."]}}